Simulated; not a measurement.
{"formula": "GeSi", "space_group": "P6_3mc", "property": "Seebeck coefficient against doping and temperature", "of": {"carriers": "holes"}, "method": {"name": "Boltzmann equation at a constant relaxation time, on HSE06's bands with spin–orbit coupling, as our own script fitted them to its levels and r²SCAN's", "program": "The DFT code and BoltzTraP2 26.3.1", "known_error": "In our tests on 16 doped crystals with gaps under 1 eV in r²SCAN, it missed 66 measured coefficients by 20 μV/K in the median, and nine in ten by under 70."}, "notes": ["BoltzTraP2 interpolated the bands from 410 k-points that symmetry leaves distinct, and misses further points near the edges by about 1 meV.", "Each mass is that of one parabolic band with as many holes and the same conductivity or Seebeck coefficient. Those are of the holes alone, and count the undoped crystal's own among them.", "The values without an axis are for grains of all orientations side by side.", "While one sign of carrier conducts, the coefficient depends on how the relaxation time changes with energy, and not on its length. The second set of values has scattering in proportion to the density of states, which in doped crystals missed measurements by more, nearly always falling short, and sometimes had the wrong sign.", "Doping only moves the Fermi level in the static crystal's bands, which is crude at 10²¹ per cm³. Phonon drag and polarons are left out, and whether the crystal can be so doped or so heated isn't calculated."], "caution": "Some of these results are doubtful; see the notes after them.", "structure": {"cell": {"a": 3.905, "c": 6.454}, "sites": [["Ge", "2b", "1/3", "2/3", 0], ["Si", "2b", "1/3", "2/3", 0.374]], "relaxed_in": "r²SCAN", "starting_structure": "a calculated one from the Materials Project"}, "values": {"net_doping_per_cm3": [1e+18, 1e+19, 1e+20, 1e+21], "seebeck_coefficient_microvolt_per_K": {"300 K": [339, 174, 77, null], "600 K": [478, 290, 136, null], "900 K": [379, 356, 183, null]}, "seebeck_coefficient_with_scattering_by_density_of_states_microvolt_per_K": {"300 K": [251, 90, 43, null], "600 K": [374, 192, 79, null], "900 K": [429, 262, 112, null]}, "seebeck_coefficient_by_axis_microvolt_per_K": {"a": {"300 K": [332, 167, 78, null], "600 K": [473, 286, 136, null], "900 K": [365, 353, 180, null]}, "c": {"300 K": [369, 195, 76, null], "600 K": [493, 301, 138, null], "900 K": [424, 366, 191, null]}}, "conductivity_over_relaxation_time_1e18_per_ohm_m_s": {"300 K": [0.086, 0.76, 6.7, null], "600 K": [0.072, 0.7, 6.6, null], "900 K": [0.083, 0.67, 6.4, null]}, "conductivity_over_relaxation_time_by_axis_1e18_per_ohm_m_s": {"a": {"300 K": [0.1, 0.88, 7.4, null], "600 K": [0.082, 0.79, 7.3, null], "900 K": [0.094, 0.75, 7.1, null]}, "c": {"300 K": [0.051, 0.51, 5.1, null], "600 K": [0.051, 0.51, 5.0, null], "900 K": [0.061, 0.51, 5.0, null]}}, "undoped_seebeck_coefficient_microvolt_per_K": {"600 K": -262, "900 K": -218}, "undoped_seebeck_coefficient_with_scattering_by_density_of_states_microvolt_per_K": {"600 K": 617, "900 K": 393}, "undoped_seebeck_coefficient_by_axis_microvolt_per_K": {"a": {"600 K": -289, "900 K": -246}, "c": {"600 K": -163, "900 K": -117}}, "undoped_conductivity_over_relaxation_time_1e18_per_ohm_m_s": {"600 K": 0.0014, "900 K": 0.053}, "undoped_conductivity_over_relaxation_time_by_axis_1e18_per_ohm_m_s": {"a": {"600 K": 0.0016, "900 K": 0.062}, "c": {"600 K": 0.00089, "900 K": 0.035}}, "undoped_carriers_of_each_sign_per_cm3": {"600 K": 8100000000000000.0, "900 K": 3.3e+17}, "fermi_level_below_the_valence_band_top_eV": {"300 K": [-0.03, 0.04, 0.18, null], "600 K": [-0.14, -0.01, 0.16, null], "900 K": [-0.27, -0.09, 0.13, null]}, "conductivity_mass_in_electron_masses": {"300 K": [0.33, 0.37, 0.42, null], "600 K": [0.39, 0.4, 0.43, null], "900 K": [0.42, 0.42, 0.44, null]}, "seebeck_mass_in_electron_masses": {"300 K": [0.3, 0.35, 0.58, null], "600 K": [0.44, 0.47, 0.57, null], "900 K": [0.53, 0.54, 0.59, null]}, "highest_power_factor_over_relaxation_time_1e10_W_per_m_K2_s": {"300 K": 4.0, "600 K": 13, "900 K": 27}, "doping_at_that_power_factor_per_cm3": {"300 K": 9e+19, "600 K": 7e+20, "900 K": 8e+20}, "seebeck_coefficient_at_that_power_factor_microvolt_per_K": {"300 K": 81, "600 K": 55, "900 K": 78}, "with_a_coefficient_of_at_least_100_microvolt_per_K": {"highest_power_factor_over_relaxation_time_1e10_W_per_m_K2_s": {"300 K": 3.8, "600 K": 12, "900 K": 25}, "doping_at_that_power_factor_per_cm3": {"300 K": 6e+19, "600 K": 1e+20, "900 K": 4e+20}, "seebeck_coefficient_at_that_power_factor_microvolt_per_K": {"300 K": 100, "600 K": 114, "900 K": 101}}, "gap_of_these_bands_eV": 0.91}, "ground_state": {"method": "r²SCAN", "program": "dft", "energy_above_hull_meV_per_atom": 28, "magnetic_order": "none"}, "notes_on_the_results": {"notes": ["The bands are r²SCAN's, corrected by a fit to HSE06's own levels at 66 k-points. Near the edges the fit misses a point that is left out of it by about 1 meV, on average.", "The bands have a gap of 0.91 eV, against a gap of 0.60 eV in r²SCAN with spin–orbit coupling.", "Within 0.3 eV of their top, the valence bands have maxima at Γ (one valley) and at Γ (one valley, 0.10 eV lower).", "The undoped crystal's own electrons and holes change the coefficient by 10 μV/K or more up to 10¹⁸ per cm³ at 900 K, and the second set's often at heavier doping and lower temperature too. Those values hang on the gap, and on giving electrons and holes the same relaxation time.", "The undoped values hang on the gap, and the coefficient above all on the assumption that electrons and holes have the same relaxation time. At 600 and 900 K the two sets disagree even in its sign, so the bands alone don't settle it. At 600 K they hold only for a perfect crystal, since a real one's defects can outnumber so few carriers. At 300 K the gap is too wide for the sums to give them.", "A null Seebeck coefficient at one doping is where the Fermi level would lie over 0.5 eV beyond the gap, which wasn't calculated.", "The highest power factor is sought among the dopings of 10¹⁷ to 10²¹ per cm³ that give the coefficient the carriers' own sign, and leave the Fermi level within 0.5 eV of the gap. At 600 and 900 K it is still rising at one of those limits. At 300, 600 and 900 K its coefficient is under 100 μV/K in size, so the carriers' own conduction of heat would leave a poor thermoelectric.", "The remaining notes are on the crystal's structure and ground state.", "Another structure of this formula, one from the Materials Project in space group P2_1, lies 19 meV per atom below the crystal.", "At its size, the gap in r²SCAN is typically 20 to 40% too narrow, by our tests, and can be under half the real one."]}, "run_times": {"this_property": ["r²SCAN+SOC single point with band energies, 3 runs (4 atoms, 320 k-points): from 13 s (bands at 7 k-points) to 18 s (bands at 56 k-points) on 4 vCPUs, summing to 47 s.", "r²SCAN+SOC single point with band energies, 2 runs (4 atoms, 320 k-points): 10 s (bands at 148 k-points) and 15 s (bands at 245 k-points) on 16 vCPUs (AMD EPYC).", "Gaussian-process model of a hybrid's correction to the bands, 3 runs: 2 s each on 4 vCPUs (Intel Xeon), summing to 6 s.", "HSE06+SOC single point with band energies, 2 runs (4 atoms, 108 k-points, light settings): 68 s (bands at 20 k-points) and 69 s (bands at 28 k-points) on 16 vCPUs (AMD EPYC).", "BoltzTraP2, band interpolation and Boltzmann transport (4 atoms, 12 bands, 410 irreducible k-points): 8 s on 4 vCPUs (Intel Xeon).", "BoltzTraP2, band interpolation and search for valleys (4 atoms, 12 bands, 410 irreducible k-points): 5 s on 4 vCPUs (Intel Xeon).", "Together these used 48 vCPU-minutes."]}}